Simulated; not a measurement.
{"series": "Ga on B's site in different crystals, at a charge of 0, as a scatterer of heat", "what_changes": "the host, in order of its own conductivity", "about": "These values are gathered from the members' own records, and the series may have further members that aren't given here. A pair of members is compared in the methods that have both. The methods disagree on it if two put it in opposite orders, each by more than any stated margin, and it's otherwise too close to tell if one is within that margin. Signs are counted likewise. A percentage is null where the mean size is within the margin. Agreement between methods doesn't show that they're right.", "quantities": [{"quantity": "the thermal resistivity that 1e20 defects per cm³ add at 300 K, in m K/kW", "methods_and_checks": ["Each value is from VASP's force constants in that method, our T-matrix for one defect, and phono3py's Boltzmann equation, with our own sum over the three lowest branches. HSE06 and PBEsol take part of their force constants from r²SCAN, so the three aren't independent. Scattering by free carriers is left out, and for dopants that give them the measured added resistivity is typically four times r²SCAN's. For other impurities r²SCAN's is typically off by a factor of 1.6, either way. Both missed our pass mark of 1.5. Defects nearly always lower the conductivity, so the tally of signs says little here."], "members": [{"member": "BP", "r²SCAN": 4.19, "HSE06": 3.95, "PBEsol": 4.16}, {"member": "cubic BN", "r²SCAN": 1.75, "HSE06": 1.65, "PBEsol": 1.69}, {"member": "BAs", "r²SCAN": 5.29, "HSE06": 5.12, "PBEsol": 5.11}], "agreement": {"all methods": {"on_each_member's_sign": {"agree": 3, "disagree": 0}, "on_each_pair's_order": {"agree": 3, "disagree": 0}}, "HSE06 against r²SCAN": {"on_each_member's_sign": {"agree": 3, "disagree": 0}, "on_each_pair's_order": {"agree": 3, "disagree": 0}, "mean_difference": -0.17, "mean_absolute_difference_as_percent_of_the_mean_size": 4.5, "mean_absolute_difference_in_changes_between_members_as_percent_of_their_mean_size": 4.0}, "PBEsol against r²SCAN": {"on_each_member's_sign": {"agree": 3, "disagree": 0}, "on_each_pair's_order": {"agree": 3, "disagree": 0}, "mean_difference": -0.09, "mean_absolute_difference_as_percent_of_the_mean_size": 2.4, "mean_absolute_difference_in_changes_between_members_as_percent_of_their_mean_size": 4.2}}}, {"quantity": "the fall in the conductivity, as a mean over directions, at 300 K with 1e20 defects per cm³, in per cent", "methods_and_checks": ["Each value is from VASP's force constants in that method, our T-matrix for one defect, and phono3py's Boltzmann equation, with our own sum over the three lowest branches. HSE06 and PBEsol take part of their force constants from r²SCAN, so the three aren't independent. Scattering by free carriers is left out, and for dopants that give them the measured added resistivity is typically four times r²SCAN's. For other impurities r²SCAN's is typically off by a factor of 1.6, either way. Both missed our pass mark of 1.5. Defects nearly always lower the conductivity, so the tally of signs says little here."], "members": [{"member": "BP", "r²SCAN": 65.4, "HSE06": 67.0, "PBEsol": 66.4}, {"member": "cubic BN", "r²SCAN": 58.0, "HSE06": 59.2, "PBEsol": 58.8}, {"member": "BAs", "r²SCAN": 88.4, "HSE06": 89.2, "PBEsol": 86.4}], "agreement": {"margin": 1.0, "all methods": {"on_each_member's_sign": {"agree": 3, "disagree": 0}, "on_each_pair's_order": {"agree": 3, "disagree": 0}}, "HSE06 against r²SCAN": {"on_each_member's_sign": {"agree": 3, "disagree": 0}, "on_each_pair's_order": {"agree": 3, "disagree": 0}, "mean_difference": 1.2, "mean_absolute_difference_as_percent_of_the_mean_size": 1.7, "mean_absolute_difference_in_changes_between_members_as_percent_of_their_mean_size": 2.6}, "PBEsol against r²SCAN": {"on_each_member's_sign": {"agree": 3, "disagree": 0}, "on_each_pair's_order": {"agree": 3, "disagree": 0}, "mean_difference": -0.0667, "mean_absolute_difference_as_percent_of_the_mean_size": 1.8, "mean_absolute_difference_in_changes_between_members_as_percent_of_their_mean_size": 9.9}}}, {"quantity": "the guest's mean stiffness against being moved alone, as a change in per cent from that of the atom that it replaces", "methods_and_checks": ["Each value is from VASP's force constants in that method, our T-matrix for one defect, and phono3py's Boltzmann equation, with our own sum over the three lowest branches. HSE06 and PBEsol take part of their force constants from r²SCAN, so the three aren't independent. Scattering by free carriers is left out, and for dopants that give them the measured added resistivity is typically four times r²SCAN's. For other impurities r²SCAN's is typically off by a factor of 1.6, either way. Both missed our pass mark of 1.5."], "members": [{"member": "BP", "r²SCAN": 1.0, "HSE06": -3.0, "PBEsol": -3.0}, {"member": "cubic BN", "r²SCAN": 16.0, "HSE06": 12.0, "PBEsol": 12.0}, {"member": "BAs", "r²SCAN": 4.0, "HSE06": 0.0, "PBEsol": 1.0}], "agreement": {"margin": 2.0, "all methods": {"on_each_member's_sign": {"agree": 1, "disagree": 0, "too_close_to_tell": 2}, "on_each_pair's_order": {"agree": 3, "disagree": 0}}, "HSE06 against r²SCAN": {"on_each_member's_sign": {"agree": 1, "disagree": 0, "too_close_to_tell": 2}, "on_each_pair's_order": {"agree": 3, "disagree": 0}, "mean_difference": -4.0, "mean_absolute_difference_as_percent_of_the_mean_size": 57.1, "mean_absolute_difference_in_changes_between_members_as_percent_of_their_mean_size": 0.0}, "PBEsol against r²SCAN": {"on_each_member's_sign": {"agree": 1, "disagree": 0, "too_close_to_tell": 2}, "on_each_pair's_order": {"agree": 3, "disagree": 0}, "mean_difference": -3.67, "mean_absolute_difference_as_percent_of_the_mean_size": 52.4, "mean_absolute_difference_in_changes_between_members_as_percent_of_their_mean_size": 6.7}}}]}